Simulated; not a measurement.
{"formula": "SrCa2Zn", "space_group": "Immm", "property": "Bader charges", "method": {"name": "r²SCAN, with Bader's analysis of the density", "program": "our DFT code", "known_error": "In our tests on over 100 crystals, our DFT code's and VASP's mean charges of an element differed by 0.01 e in the median, and by about 0.3 e at most, in perchlorates, where our DFT code's match a calculation with all the electrons."}, "notes": ["A Bader charge is not an oxidation state: in a salt it's usually smaller, and in an alloy it also counts how the atoms share the space.", "Our own script averages the atoms' charges, and gives any maximum of the density on a bond between two like atoms of a non-metal or metalloid to those atoms.", "Electrons between the atoms, as in an electride, count as an atom's unless the density has a maximum there."], "caution": "The crystal's structure or ground state is in some doubt; see the notes after the results.", "values": {"mean_charges_e": {"Sr": 1.12, "Ca": 0.8, "Zn": -2.72}, "mean_basin_volumes_Å3": {"Sr": 27.4, "Ca": 27.1, "Zn": 63.5}}, "structure": {"cell": {"a": 3.893, "b": 6.015, "c": 12.398}, "sites": [["Sr", "2a", 0, 0, 0], ["Ca", "4j", 0.5, 0, 0.3069], ["Zn", "2c", 0.5, 0.5, 0]], "relaxed_in": "r²SCAN", "starting_structure": "a calculated one from the Alexandria database"}, "ground_state": {"method": "r²SCAN", "program": "our DFT code", "energy_above_hull_meV_per_atom": 54, "magnetic_order": "ferromagnetic", "kind_of_order_is_decided_in_this_method": false}, "notes_on_the_results": {"notes": ["The remaining notes are on the crystal's structure and ground state.", "Another structure of this formula, one from Alexandria in space group P4mm, lies 21 meV per atom below the crystal.", "The magnetic order is undecided, since a rougher run with opposed spins, which are slight within the atomic spheres, ended near or below parallel spins and wasn't followed up. DFT often gives a metal weak moments that the real one lacks, so this one's may not be real."]}, "run_times": {"this_property": ["Our DFT code, r²SCAN single point with Bader charges (4 atoms, 1,536 k-points, spin-polarised): 46 s on 16 vCPUs (Intel Xeon)."]}}